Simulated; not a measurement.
{"formula": "Ba2Pt2InSn3", "space_group": "Cm", "property": "orbital make-up of the electronic states", "method": {"name": "r²SCAN, with Löwdin's projections of the states", "program": "our DFT code", "known_error": "In our tests on 61 crystals, our DFT code and VASP agreed within 0.05 eV on a centre and 1 point on a share nine times in ten, but another choice of orbitals often changes a share by 10 to 60% of itself, and typically moves a centre by 0.1 eV, or by 0.3 for an early metal's d and 0.7 for a metal's p."}, "notes": ["Our DFT code projects the states on free atoms' orbitals, made orthogonal by Löwdin's method, and our own script averages over energy, so counts and shares are approximate.", "A shell's centre is the mean energy of the middle 80% of its filled states, over all its element's atoms, and its marks are the means around their 10% and 90% points. Its count includes its share of the bonds, so a formally empty shell has one too.", "Energies are from the Fermi level, and states are counted down to −12 eV, or −17 for Ba 5p, In 5s, In 5p, Sn 5s and Sn 5p. A shell may have gaps between its marks, so its centre is a mean and needn't be a level. Weight in a distant band can pull a mark far out, and the centre too.", "Densities of states are of both spins, and are converged to about 5%, except beside narrow peaks and in dips. Those at the Fermi level are averaged over about 0.1 eV, so beside a steep edge they take in its tail.", "The rest of the states lies in shells that aren't named, such as most elements' outer s, or in no orbital, as between the atoms. Most metals' empty p shells aren't projected on, so their neighbours' counts and shares take in part of that weight.", "The empty d shell of Ba is projected on for the shares, and not for the counts.", "The d shell of Ba is wide enough to take in part of the neighbours' states, so its weight at the Fermi level can be too high.", "These states are calculated without spin–orbit coupling, which would split Ba 5p, In 5p, Pt 5d and Sn 5p."], "structure": {"cell": {"a": 12.71, "b": 4.45, "c": 7.767, "beta": 90.18}, "sites": [["Ba", "2a", 0, 0, 0], ["Ba", "2a", 0.1062, 0, 0.5039], ["Pt", "2a", 0.2708, 0, 1.0012], ["Pt", "2a", 0.8335, 0, 0.5089], ["In", "2a", 0.3896, 0, 0.3063], ["Sn", "2a", 0.3882, 0, 0.699], ["Sn", "2a", 0.7172, 0, 0.8083], ["Sn", "2a", 0.7207, 0, 0.2027]], "relaxed_in": "r²SCAN", "starting_structure": "a calculated one from the Open Quantum Materials Database"}, "values": {"filled_shells": {"Ba 5p": {"electrons_per_atom": 6.0, "centre_eV": -14.01, "lower_mark_eV": -14.3, "upper_mark_eV": -13.6}, "Pt 5d": {"electrons_per_atom": 9.1, "centre_eV": -3.39, "lower_mark_eV": -4.9, "upper_mark_eV": -1.9}, "In 5s": {"electrons_per_atom": 1.4, "centre_eV": -5.3, "lower_mark_eV": -8.4, "upper_mark_eV": -1.3}, "In 5p": {"electrons_per_atom": 2.3, "centre_eV": -2.79, "lower_mark_eV": -8.4, "upper_mark_eV": -0.5}, "Sn 5s": {"electrons_per_atom": 1.6, "centre_eV": -7.3, "lower_mark_eV": -9.6, "upper_mark_eV": -2.3}, "Sn 5p": {"electrons_per_atom": 3.0, "centre_eV": -2.87, "lower_mark_eV": -6.9, "upper_mark_eV": -0.6}}, "states_at_the_fermi_level_per_eV_per_atom": 0.37, "mean_states_per_eV_per_atom_in_ranges_from_the_fermi_level": {"−1.5 to 0 eV": 0.5, "−0.3 to 0 eV": 0.4, "0 to 0.3 eV": 0.36, "0 to 1.5 eV": 0.37}, "shares_at_the_fermi_level_percent": {"Sn 5p": 37, "Ba 5d": 23, "Pt 5d": 14, "In 5p": 12, "Sn 5s": 4, "In 5s": 2, "the rest": 7}, "states_at_the_fermi_level_per_eV_per_atom_of_its_element": {"Ba 5d": 0.34, "Pt 5d": 0.21, "In 5s": 0.067, "In 5p": 0.35, "Sn 5s": 0.043, "Sn 5p": 0.36}}, "ground_state": {"method": "r²SCAN", "program": "our DFT code", "energy_above_hull_meV_per_atom": 9, "magnetic_order": "none"}, "notes_on_the_results": {"notes": ["Within 1.5 eV of the Fermi level the density of states, per eV and atom and averaged over about 0.1 eV, is highest (0.61) at −1.25 eV. Within 1.5 eV of the Fermi level it is lowest (0.27) at +1.20 eV."]}, "run_times": {"this_property": ["Our DFT code, r²SCAN single point with density of states, 2 runs (8 atoms, 405 k-points, 2,304-point k-mesh for the density of states): 1.8 to 1.9 min each on 16 vCPUs (AMD EPYC).", "Of these, the runs added for the analysis of the shells (methods run: r²SCAN) used 31 vCPU-minutes.", "Of these, the runs added for the analysis of the Fermi level (methods run: r²SCAN) used 29 vCPU-minutes.", "A calculation may also rest on runs that weren't added for it."]}}